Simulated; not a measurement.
{"formula": "Ba(IO3)2·H2O", "space_group": "C2/c", "property": "infrared spectrum", "method": {"name": "r²SCAN, from the harmonic vibrations at Γ and the Born charges", "program": "dft", "known_error": "In our tests of r²SCAN on 200 measured infrared and Raman lines of 41 crystals, half of the frequencies were within 1.6% and nine in ten within 7%, soft ones worst, but no intensity was compared with a measurement."}, "notes": ["By symmetry, the optical modes are 17Ag + 19Bg, seen in Raman spectra alone; and 16Au + 17Bu, seen in infrared spectra alone.", "Only a few kinds of bond are examined in naming a mode's motion, so it may also stretch others.", "The lines are at their harmonic, transverse frequencies, and a negative one is imaginary. Stability away from Γ wasn't calculated. Intensities are areas, averaged over directions and for a mole of the formula as it's written. A relative one has the largest as 100, and is null where symmetry forbids the line. Brackets give the direction of the field that is absorbed. Only the main shares of the kinetic energy are given.", "Harmonic stretches of bonds to H lie several per cent above the real ones.", "The values leave out spin–orbit coupling.", "The remaining notes are on the crystal's structure and ground state.", "The gap in r²SCAN is typically 20 to 30% too narrow, by our tests."], "caution": "Some of these results are doubtful; see the notes after them.", "values": {"infrared_active_lines": 33, "strongest_line_cm-1": 3581, "its_intensity_km_per_mol": 1627, "total_intensity_km_per_mol": 6715, "highest_polar_longitudinal_frequency_cm-1": 3600, "lines": [{"frequency_cm-1": -15, "symmetry": "Bu (⊥ b)", "relative_intensity": 1, "raman_active": false, "kinetic_energy": "O 86%"}, {"frequency_cm-1": -15, "symmetry": "Bg", "relative_intensity": null, "raman_active": true, "kinetic_energy": "O 75%", "motion": "shifts H₂O groups"}, {"frequency_cm-1": 43, "symmetry": "Bg", "relative_intensity": null, "raman_active": true, "kinetic_energy": "Ba 38%, I 36%, O 26%"}, {"frequency_cm-1": 64, "symmetry": "Au (∥ b)", "relative_intensity": 0, "raman_active": false, "kinetic_energy": "I 59%, O 40%", "motion": "shifts IO₃ groups"}, {"frequency_cm-1": 68, "symmetry": "Bg", "relative_intensity": null, "raman_active": true, "kinetic_energy": "Ba 77%, I 16%"}, {"frequency_cm-1": 68, "symmetry": "Bu (⊥ b)", "relative_intensity": 5, "raman_active": false, "kinetic_energy": "O 52%, I 31%, Ba 16%"}, {"frequency_cm-1": 69, "symmetry": "Ag", "relative_intensity": null, "raman_active": true, "kinetic_energy": "I 43%, Ba 36%, O 20%", "motion": "shifts IO₃ groups"}, {"frequency_cm-1": 80, "symmetry": "Ag", "relative_intensity": null, "raman_active": true, "kinetic_energy": "I 52%, Ba 27%, O 21%", "motion": "shifts IO₃ groups"}, {"frequency_cm-1": 82, "symmetry": "Bu (⊥ b)", "relative_intensity": 4, "raman_active": false, "kinetic_energy": "Ba 51%, I 31%, O 18%"}, {"frequency_cm-1": 87, "symmetry": "Au (∥ b)", "relative_intensity": 2, "raman_active": false, "kinetic_energy": "I 56%, Ba 29%, O 15%", "motion": "shifts IO₃ groups"}, {"frequency_cm-1": 93, "symmetry": "Ag", "relative_intensity": null, "raman_active": true, "kinetic_energy": "I 72%, O 28%", "motion": "shifts IO₃ groups"}, {"frequency_cm-1": 99, "symmetry": "Bu (⊥ b)", "relative_intensity": 2, "raman_active": false, "kinetic_energy": "O 70%, I 16%", "motion": "turns IO₃ groups"}, {"frequency_cm-1": 99, "symmetry": "Ag", "relative_intensity": null, "raman_active": true, "kinetic_energy": "I 55%, Ba 28%, O 16%", "motion": "shifts IO₃ groups"}, {"frequency_cm-1": 102, "symmetry": "Bg", "relative_intensity": null, "raman_active": true, "kinetic_energy": "I 47%, O 46%", "motion": "shifts IO₃ groups"}, {"frequency_cm-1": 110, "symmetry": "Bg", "relative_intensity": null, "raman_active": true, "kinetic_energy": "I 65%, O 28%", "motion": "shifts IO₃ groups"}, {"frequency_cm-1": 111, "symmetry": "Au (∥ b)", "relative_intensity": 2, "raman_active": false, "kinetic_energy": "I 48%, Ba 35%, O 17%", "motion": "shifts IO₃ groups"}, {"frequency_cm-1": 123, "symmetry": "Bg", "relative_intensity": null, "raman_active": true, "kinetic_energy": "O 46%, I 38%, Ba 15%"}, {"frequency_cm-1": 124, "symmetry": "Bu (⊥ b)", "relative_intensity": 3, "raman_active": false, "kinetic_energy": "Ba 59%, I 31%"}, {"frequency_cm-1": 132, "symmetry": "Bg", "relative_intensity": null, "raman_active": true, "kinetic_energy": "O 56%, Ba 27%, I 16%"}, {"frequency_cm-1": 137, "symmetry": "Au (∥ b)", "relative_intensity": 0, "raman_active": false, "kinetic_energy": "O 99%", "motion": "turns IO₃ groups"}, {"frequency_cm-1": 153, "symmetry": "Ag", "relative_intensity": null, "raman_active": true, "kinetic_energy": "O 87%", "motion": "turns IO₃ groups"}, {"frequency_cm-1": 153, "symmetry": "Bu (⊥ b)", "relative_intensity": 6, "raman_active": false, "kinetic_energy": "O 91%", "motion": "turns IO₃ groups"}, {"frequency_cm-1": 154, "symmetry": "Au (∥ b)", "relative_intensity": 0, "raman_active": false, "kinetic_energy": "O 83%, I 16%", "motion": "turns IO₃ groups"}, {"frequency_cm-1": 157, "symmetry": "Bg", "relative_intensity": null, "raman_active": true, "kinetic_energy": "O 80%, Ba 16%"}, {"frequency_cm-1": 165, "symmetry": "Ag", "relative_intensity": null, "raman_active": true, "kinetic_energy": "O 100%", "motion": "turns IO₃ groups"}, {"frequency_cm-1": 183, "symmetry": "Au (∥ b)", "relative_intensity": 3, "raman_active": false, "kinetic_energy": "O 90%", "motion": "turns IO₃ groups"}, {"frequency_cm-1": 183, "symmetry": "Bg", "relative_intensity": null, "raman_active": true, "kinetic_energy": "O 97%", "motion": "turns IO₃ groups"}, {"frequency_cm-1": 183, "symmetry": "Bu (⊥ b)", "relative_intensity": 3, "raman_active": false, "kinetic_energy": "O 92%", "motion": "turns IO₃ groups"}, {"frequency_cm-1": 193, "symmetry": "Ag", "relative_intensity": null, "raman_active": true, "kinetic_energy": "O 92%", "motion": "turns IO₃ groups"}, {"frequency_cm-1": 227, "symmetry": "Bu (⊥ b)", "relative_intensity": 1, "raman_active": false, "kinetic_energy": "O 88%", "motion": "shifts H₂O groups"}, {"frequency_cm-1": 241, "symmetry": "Bg", "relative_intensity": null, "raman_active": true, "kinetic_energy": "O 82%", "motion": "shifts H₂O groups"}, {"frequency_cm-1": 256, "symmetry": "Au (∥ b)", "relative_intensity": 2, "raman_active": false, "kinetic_energy": "O 82%", "motion": "shifts H₂O groups"}, {"frequency_cm-1": 266, "symmetry": "Ag", "relative_intensity": null, "raman_active": true, "kinetic_energy": "O 80%", "motion": "shifts H₂O groups"}, {"frequency_cm-1": 307, "symmetry": "Au (∥ b)", "relative_intensity": 11, "raman_active": false, "kinetic_energy": "O 89%", "motion": "bends IO₃ groups"}, {"frequency_cm-1": 313, "symmetry": "Ag", "relative_intensity": null, "raman_active": true, "kinetic_energy": "O 93%", "motion": "bends IO₃ groups"}, {"frequency_cm-1": 319, "symmetry": "Bu (⊥ b)", "relative_intensity": 10, "raman_active": false, "kinetic_energy": "O 88%", "motion": "bends IO₃ groups"}, {"frequency_cm-1": 329, "symmetry": "Bg", "relative_intensity": null, "raman_active": true, "kinetic_energy": "O 92%", "motion": "bends IO₃ groups"}, {"frequency_cm-1": 337, "symmetry": "Bu (⊥ b)", "relative_intensity": 3, "raman_active": false, "kinetic_energy": "O 94%", "motion": "bends IO₃ groups"}, {"frequency_cm-1": 337, "symmetry": "Bg", "relative_intensity": null, "raman_active": true, "kinetic_energy": "O 94%", "motion": "bends IO₃ groups"}, {"frequency_cm-1": 346, "symmetry": "Ag", "relative_intensity": null, "raman_active": true, "kinetic_energy": "O 94%", "motion": "bends IO₃ groups"}, {"frequency_cm-1": 362, "symmetry": "Au (∥ b)", "relative_intensity": 1, "raman_active": false, "kinetic_energy": "O 96%", "motion": "bends IO₃ groups"}, {"frequency_cm-1": 370, "symmetry": "Ag", "relative_intensity": null, "raman_active": true, "kinetic_energy": "O 88%", "motion": "bends IO₃ groups"}, {"frequency_cm-1": 373, "symmetry": "Bu (⊥ b)", "relative_intensity": 15, "raman_active": false, "kinetic_energy": "O 84%, I 15%", "motion": "bends IO₃ groups"}, {"frequency_cm-1": 374, "symmetry": "Bg", "relative_intensity": null, "raman_active": true, "kinetic_energy": "O 84%", "motion": "bends IO₃ groups"}, {"frequency_cm-1": 383, "symmetry": "Au (∥ b)", "relative_intensity": 2, "raman_active": false, "kinetic_energy": "O 89%", "motion": "bends IO₃ groups"}, {"frequency_cm-1": 520, "symmetry": "Bu (⊥ b)", "relative_intensity": 16, "raman_active": false, "kinetic_energy": "H 94%", "motion": "turns H₂O groups"}, {"frequency_cm-1": 538, "symmetry": "Bg", "relative_intensity": null, "raman_active": true, "kinetic_energy": "H 88%", "motion": "turns H₂O groups"}, {"frequency_cm-1": 623, "symmetry": "Bu (⊥ b)", "relative_intensity": 20, "raman_active": false, "kinetic_energy": "H 94%", "motion": "turns H₂O groups"}, {"frequency_cm-1": 629, "symmetry": "Bg", "relative_intensity": null, "raman_active": true, "kinetic_energy": "H 92%", "motion": "turns H₂O groups"}, {"frequency_cm-1": 703, "symmetry": "Au (∥ b)", "relative_intensity": 5, "raman_active": false, "kinetic_energy": "H 81%, O 17%", "motion": "turns H₂O groups"}, {"frequency_cm-1": 713, "symmetry": "Ag", "relative_intensity": null, "raman_active": true, "kinetic_energy": "H 79%, O 19%", "motion": "turns H₂O groups"}, {"frequency_cm-1": 737, "symmetry": "Ag", "relative_intensity": null, "raman_active": true, "kinetic_energy": "O 72%, H 19%", "motion": "stretches I–O antisymmetrically"}, {"frequency_cm-1": 744, "symmetry": "Bg", "relative_intensity": null, "raman_active": true, "kinetic_energy": "O 86%", "motion": "stretches I–O"}, {"frequency_cm-1": 746, "symmetry": "Bu (⊥ b)", "relative_intensity": 46, "raman_active": false, "kinetic_energy": "O 85%", "motion": "stretches I–O antisymmetrically"}, {"frequency_cm-1": 754, "symmetry": "Au (∥ b)", "relative_intensity": 25, "raman_active": false, "kinetic_energy": "O 75%", "motion": "stretches I–O antisymmetrically"}, {"frequency_cm-1": 758, "symmetry": "Bu (⊥ b)", "relative_intensity": 55, "raman_active": false, "kinetic_energy": "O 89%", "motion": "stretches I–O"}, {"frequency_cm-1": 767, "symmetry": "Ag", "relative_intensity": null, "raman_active": true, "kinetic_energy": "O 89%", "motion": "stretches I–O"}, {"frequency_cm-1": 789, "symmetry": "Au (∥ b)", "relative_intensity": 4, "raman_active": false, "kinetic_energy": "O 84%", "motion": "stretches I–O antisymmetrically"}, {"frequency_cm-1": 796, "symmetry": "Bg", "relative_intensity": null, "raman_active": true, "kinetic_energy": "O 87%", "motion": "stretches I–O"}, {"frequency_cm-1": 808, "symmetry": "Au (∥ b)", "relative_intensity": 3, "raman_active": false, "kinetic_energy": "O 92%", "motion": "stretches I–O"}, {"frequency_cm-1": 814, "symmetry": "Bu (⊥ b)", "relative_intensity": 19, "raman_active": false, "kinetic_energy": "O 90%", "motion": "stretches I–O"}, {"frequency_cm-1": 820, "symmetry": "Ag", "relative_intensity": null, "raman_active": true, "kinetic_energy": "O 90%", "motion": "stretches I–O"}, {"frequency_cm-1": 827, "symmetry": "Bg", "relative_intensity": null, "raman_active": true, "kinetic_energy": "O 89%", "motion": "stretches I–O"}, {"frequency_cm-1": 1590, "symmetry": "Ag", "relative_intensity": null, "raman_active": true, "kinetic_energy": "H 93%", "motion": "bends H₂O groups"}, {"frequency_cm-1": 1593, "symmetry": "Au (∥ b)", "relative_intensity": 2, "raman_active": false, "kinetic_energy": "H 93%", "motion": "bends H₂O groups"}, {"frequency_cm-1": 3510, "symmetry": "Ag", "relative_intensity": null, "raman_active": true, "kinetic_energy": "H 96%", "motion": "stretches O–H symmetrically"}, {"frequency_cm-1": 3512, "symmetry": "Au (∥ b)", "relative_intensity": 40, "raman_active": false, "kinetic_energy": "H 96%", "motion": "stretches O–H symmetrically"}, {"frequency_cm-1": 3581, "symmetry": "Bu (⊥ b)", "relative_intensity": 100, "raman_active": false, "kinetic_energy": "H 92%", "motion": "stretches O–H antisymmetrically"}, {"frequency_cm-1": 3583, "symmetry": "Bg", "relative_intensity": null, "raman_active": true, "kinetic_energy": "H 92%", "motion": "stretches O–H antisymmetrically"}]}, "structure": {"cell": {"a": 13.22, "b": 8.024, "c": 9.031, "beta": 131.3}, "sites": [["Ba", "4e", 0, 0.14, 0.25], ["H", "8f", 0.033, 0.2647, 0.8625], ["I", "8f", 0.1861, 0.4641, 0.6961], ["O", "4e", 0, 0.8045, 0.25], ["O", "8f", 0.0871, 0.3444, 0.0926], ["O", "8f", 0.1467, 0.0493, 0.6335], ["O", "8f", 0.1847, 0.4076, 0.5007]], "relaxed_in": "r²SCAN", "starting_structure": "a measured one from the Crystallography Open Database"}, "ground_state": {"method": "r²SCAN", "program": "dft", "energy_above_hull_meV_per_atom": 0, "magnetic_order": "none"}, "notes_on_the_results": {"notes": ["The Born charges, as means over directions and each element's atoms, are 2.91 for Ba, 0.56 for H, 3.19 for I and −1.49 for O. A line's dipole needn't follow from the mean Born charges, since their principal values run from 0.21 to 1.07 for H, from 2.06 to 3.80 for I and from −2.54 to −0.87 for O.", "The lowest vibration at Γ, at 15i cm⁻¹, is too near zero to tell whether the crystal would distort."]}, "run_times": {"this_property": ["r²SCAN DFPT Γ-point phonons, permittivity and Born charges with their ground state (24 atoms, 3×3×3 k-mesh, further k-points of its own for the field's response): 44 s on 16 vCPUs (AMD EPYC)."]}}